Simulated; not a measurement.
{"formula": "C17H17NO5", "space_group": "P-1", "property": "orbital make-up of the electronic states", "method": {"name": "r²SCAN+rVV10, with Löwdin's projections of the states", "program": "our DFT code", "known_error": "In our tests on 61 crystals, our DFT code and VASP agreed within 0.05 eV on a centre and 1 point on a share nine times in ten, but another choice of orbitals often changes a share by 10 to 60% of itself, and typically moves a centre by 0.1 eV, or by 0.3 for an early metal's d and 0.7 for a metal's p."}, "notes": ["Our DFT code projects the states on free atoms' orbitals, made orthogonal by Löwdin's method, and our own script averages over energy, so counts and shares are approximate.", "A shell's centre is the mean energy of the middle 80% of its filled states, over all its element's atoms, and its marks are the means around their 10% and 90% points. Its count includes its share of the bonds, so a formally empty shell has one too.", "Energies are from the valence-band top, and states are counted down to −12 eV. A shell may have gaps between its marks, so its centre is a mean and needn't be a level. Weight in a distant band can pull a mark far out, and the centre too.", "The shares of the highest filled and the lowest empty state are means over any states that are degenerate with them. Those within 0.3 eV can differ, since a flatter band nearby can outweigh that state.", "The rest of the states lies in shells that aren't named, such as most elements' outer s, or in no orbital, as between the atoms.", "The remaining notes are on the crystal's structure and ground state.", "In a crystal of molecules, the gap in r²SCAN+rVV10 was typically 35 to 45% narrower than by G₀W₀ in our tests."], "caution": "Some of these results are doubtful; see the notes after them.", "structure": {"cell": {"a": 7.807, "b": 9.692, "c": 10.501, "alpha": 71.18, "beta": 83.69, "gamma": 76.06}, "sites": [["C", "2i", -0.0081, 0.3241, 0.3497], ["C", "2i", 0.0254, 0.7057, 0.5141], ["C", "2i", 0.0812, 0.2915, 0.7038], ["C", "2i", 0.1047, 0.3155, 0.5581], ["C", "2i", 0.1415, 0.3755, 0.2745], ["C", "2i", 0.1821, 0.7634, 0.441], ["C", "2i", 0.1875, 0.8813, 0.8429], ["C", "2i", 0.2154, 0.2711, 0.9033], ["C", "2i", 0.2193, 0.7327, 0.923], ["C", "2i", 0.2474, 0.3667, 0.4865], ["C", "2i", 0.2681, 0.9714, 0.2844], ["C", "2i", 0.2849, 0.9221, 0.7227], ["C", "2i", 0.348, 0.6262, 0.8834], ["C", "2i", 0.401, 0.2151, 0.9518], ["C", "2i", 0.4143, 0.8156, 0.6838], ["C", "2i", 0.4176, 0.4514, 0.2787], ["C", "2i", 0.4475, 0.6667, 0.7641], ["H", "2i", 0.1049, 0.6926, 0.707], ["H", "2i", 0.0865, 0.9651, 0.8725], ["H", "2i", 0.133, 0.191, 0.9519], ["H", "2i", 0.1457, 0.6984, 0.0171], ["H", "2i", 0.1508, 0.3782, 0.9184], ["H", "2i", 0.2106, 0.0901, 0.2446], ["H", "2i", 0.2594, 0.0369, 0.6583], ["H", "2i", 0.2976, 0.9197, 0.2042], ["H", "2i", 0.3506, 0.3865, 0.5347], ["H", "2i", 0.3702, 0.511, 0.9471], ["H", "2i", 0.3881, 0.9523, 0.3374], ["H", "2i", 0.4025, 0.2092, 0.0571], ["H", "2i", 0.3668, 0.5439, 0.1909], ["H", "2i", 0.4556, 0.1046, 0.9411], ["H", "2i", 0.4864, 0.2889, 0.8939], ["H", "2i", 0.4894, 0.8487, 0.5899], ["H", "2i", 0.4747, 0.4943, 0.3444], ["O", "2i", 0.057, 0.7265, 0.2337], ["O", "2i", 0.135, 0.9081, 0.3747], ["O", "2i", 0.1691, 0.4009, 0.1526], ["O", "2i", 0.2272, 0.2908, 0.7595], ["O", "2i", 0.3314, 0.6886, 0.447], ["N", "2i", 0.2653, 0.3958, 0.3524]], "relaxed_in": "r²SCAN+rVV10", "starting_structure": "a measured one from the Crystallography Open Database"}, "values": {"filled_shells": {"C 2p": {"electrons_per_atom": 2.7, "centre_eV": -4.84, "lower_mark_eV": -9.1, "upper_mark_eV": -1.1}, "H 1s": {"electrons_per_atom": 0.7, "centre_eV": -5.21, "lower_mark_eV": -9.6, "upper_mark_eV": -2.4}, "O 2p": {"electrons_per_atom": 4.5, "centre_eV": -3.61, "lower_mark_eV": -7.5, "upper_mark_eV": -0.8}, "N 2p": {"electrons_per_atom": 3.2, "centre_eV": -5.95, "lower_mark_eV": -11.4, "upper_mark_eV": -1.0}}, "shares_within_0.3_eV_of_the_valence_band_top_percent": {"C 2p": 56, "O 2p": 32, "N 2p": 9, "H 1s": 1, "the rest": 1}, "shares_within_0.3_eV_of_the_conduction_band_bottom_percent": {"C 2p": 73, "N 2p": 16, "O 2p": 6, "H 1s": 1, "the rest": 5}, "shares_of_the_highest_filled_state_percent": {"C 2p": 53, "O 2p": 34, "N 2p": 10, "H 1s": 1, "the rest": 1}, "shares_of_the_lowest_empty_state_percent": {"C 2p": 72, "N 2p": 16, "O 2p": 5, "H 1s": 1, "the rest": 5}}, "ground_state": {"method": "r²SCAN+rVV10", "program": "our DFT code", "energy_above_hull_meV_per_atom": 198, "magnetic_order": "none"}, "notes_on_the_results": {"notes": ["What a shell has below the lowest energy that is counted, as in the 2s bands of N, O and F, is left out, so its count can be short. That limit may run through a band here, so the marks and centres of N 2p may depend on it.", "The remaining notes are on the crystal's structure and ground state.", "Its volume ends 7% smaller than in the measured structure from which it began. The calculation leaves out thermal and zero-point expansion."]}, "run_times": {"this_property": ["Our DFT code, r²SCAN+rVV10 single point with density of states (80 atoms, 36 k-points, 336-point k-mesh for the density of states): 3.7 min on 16 vCPUs (AMD EPYC)."]}}